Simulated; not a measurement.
{"material": "amorphous BDyO₃ on GaN", "family": "amorphous insulators on GaN and silicon carbide", "design": {"channel": "GaN", "host": "Dy", "guest": "B", "share": 0.5, "nitrogen": 0}, "what": "one periodic stack of amorphous BDyO₃ and GaN(0001), with two interfaces", "formula": "Dy23Ga120B23H18N120O78", "method": "Quenched from the melt with the learned potential PET-MAD, and partly relaxed in r²SCAN (our DFT code) with the channel's inner planes held. The barriers use this stack's line-up, HSE06 edges for the channel, and dielectric-dependent PBE0 edges for the vibrating glass. The channel is two mirrored halves, whose backs are capped with hydrogen and face each other across a gap.", "check_against_measurements": {"summary": "Barriers for holes were compared with 18 photoemission values from three groups, mostly of simple oxides on GaN. A change of insulator within one group's values was 0.63 eV off, against 1.03 eV for predicting no change, but among the metal oxides alone it was hardly better than predicting no change. Barriers for electrons failed the same check (1.6 eV off, no better than no change), and oxynitrides, the interface's own dipole and the other properties are unchecked.", "properties": {"barrier for holes": {"bar": "missed, with an error in a change of 0.63 eV, where 0.5 was allowed and predicting no change gives 1.03", "least_change_taken_as_resolved": "0.65 eV"}}, "failed": {"barrier for electrons": "an error in a change of 1.63 eV, against a bar of 0.50 and 1.60 for predicting no change"}}, "known_limit": "Against 12 measured cases on GaN and SiC, ten of this method's conduction edges were within about 0.8 eV, as often high as low. MgO's was about 3 eV too low, and that of an oxide of Al and Ti 1.5 eV too high. So a change in the barrier for electrons between insulators was no better than predicting none. Where our DFT code holds a lanthanide's 4f shell in the core, it uses pslibrary's PAW files with an added f projector. That projector was set by agreement with VASP, so a repeat in VASP isn't wholly independent.", "caveats": ["The learned potential treated Dy as Y. DFT has Dy with its 4f shell in the core, so the edges leave out any 4f levels.", "By our own rule, a cell is partly crystallised if its cations' strongest Bragg peak is over half a perfect crystal's. Glassy ones have 0.15 to 0.4 of it, and some lie between.", "The hybrid's gaps of these glasses can miss those of real films by about 2 eV either way. Silica's is 9.9 eV against a measured 8.9 (Afanas'ev and Stesmans, 2000), and MgO's barriers on GaN are 2.3 eV for holes and 0.1 for electrons, against a measured 1.2 and 2.8 (Supardan and colleagues, 2019)."], "quench_ps": 14.1, "partly_crystallised": false, "strongest_bragg_peak_of_the_cations": 0.15, "barriers_ev": {"electrons": 2.525, "holes": 1.508}, "r2scan_gap_at_one_k_point_ev": 2.341, "largest_force_left_ev_angstrom": 0.13, "structure_from_learned_potential": {"lattice_angstrom": [[9.567, 5.524, 0.0], [-9.567, 5.524, 0.0], [0.0, 0.0, 46.997]], "sites_fractional": [["Ga", 0.9977, 0.5002, 0.5955], ["Ga", 0.1674, 0.8343, 0.5934], ["Ga", 0.0093, 0.9989, 0.5966], ["Ga", 0.1655, 0.3324, 0.5973], ["Ga", 0.3354, 0.6698, 0.5997], ["Ga", 0.3409, 0.1746, 0.5998], ["Ga", 0.5031, 0.5041, 0.597], ["Ga", 0.6726, 0.8383, 0.5985], ["Ga", 0.5039, 0.0036, 0.5992], ["Ga", 0.6745, 0.3347, 0.5932], ["Ga", 0.8344, 0.6679, 0.5988], ["Ga", 0.84, 0.1695, 0.5927], ["N", 0.1687, 0.6655, 0.5838], ["N", 0.3386, 0.0061, 0.5841], ["N", 0.1726, 0.1708, 0.5839], ["N", 0.3321, 0.5011, 0.5849], ["N", 0.5017, 0.8348, 0.5848], ["N", 0.5062, 0.3375, 0.5834], ["N", 0.6697, 0.6712, 0.5838], ["N", 0.8414, 0.0005, 0.5834], ["N", 0.6692, 0.164, 0.5823], ["N", 0.8369, 0.5051, 0.5819], ["N", 0.9985, 0.8309, 0.5821], ["N", 0.0055, 0.3387, 0.582], ["Ga", 0.1676, 0.6661, 0.5418], ["Ga", 0.3354, 0.0024, 0.5423], ["Ga", 0.1679, 0.1673, 0.5422], ["Ga", 0.3331, 0.5005, 0.5426], ["Ga", 0.5002, 0.8334, 0.5429], ["Ga", 0.4998, 0.3337, 0.5419], ["Ga", 0.6676, 0.6675, 0.5424], ["Ga", 0.8341, 0.9984, 0.5417], ["Ga", 0.6658, 0.1652, 0.541], ["Ga", 0.8342, 0.5018, 0.5411], ["Ga", 0.9986, 0.8324, 0.5413], ["Ga", 0.0016, 0.3346, 0.5409], ["N", 0.0, 0.5, 0.5281], ["N", 0.1667, 0.8333, 0.5281], ["N", 0.0, 0.0, 0.5281], ["N", 0.1667, 0.3333, 0.5281], ["N", 0.3333, 0.6667, 0.5281], ["N", 0.3333, 0.1667, 0.5281], ["N", 0.5, 0.5, 0.5281], ["N", 0.6667, 0.8333, 0.5281], ["N", 0.5, 0.0, 0.5281], ["N", 0.6667, 0.3333, 0.5281], ["N", 0.8333, 0.6667, 0.5281], ["N", 0.8333, 0.1667, 0.5281], ["Ga", 0.0, 0.5, 0.4865], ["Ga", 0.1667, 0.8333, 0.4865], ["Ga", 0.0, 0.0, 0.4865], ["Ga", 0.1667, 0.3333, 0.4865], ["Ga", 0.3333, 0.6667, 0.4865], ["Ga", 0.3333, 0.1667, 0.4865], ["Ga", 0.5, 0.5, 0.4865], ["Ga", 0.6667, 0.8333, 0.4865], ["Ga", 0.5, 0.0, 0.4865], ["Ga", 0.6667, 0.3333, 0.4865], ["Ga", 0.8333, 0.6667, 0.4865], ["Ga", 0.8333, 0.1667, 0.4865], ["N", 0.1667, 0.6667, 0.4729], ["N", 0.3333, 1.0, 0.4729], ["N", 0.1667, 0.1667, 0.4729], ["N", 0.3333, 0.5, 0.4729], ["N", 0.5, 0.8333, 0.4729], ["N", 0.5, 0.3333, 0.4729], ["N", 0.6667, 0.6667, 0.4729], ["N", 0.8333, 1.0, 0.4729], ["N", 0.6667, 0.1667, 0.4729], ["N", 0.8333, 0.5, 0.4729], ["N", 0.0, 0.8333, 0.4729], ["N", 1.0, 0.3333, 0.4729], ["Ga", 0.1667, 0.6667, 0.4312], ["Ga", 0.3333, 1.0, 0.4312], ["Ga", 0.1667, 0.1667, 0.4312], ["Ga", 0.3333, 0.5, 0.4312], ["Ga", 0.5, 0.8333, 0.4312], ["Ga", 0.5, 0.3333, 0.4312], ["Ga", 0.6667, 0.6667, 0.4312], ["Ga", 0.8333, 1.0, 0.4312], ["Ga", 0.6667, 0.1667, 0.4312], ["Ga", 0.8333, 0.5, 0.4312], ["Ga", 0.0, 0.8333, 0.4312], ["Ga", 1.0, 0.3333, 0.4312], ["N", 0.0, 0.5, 0.4176], ["N", 0.1667, 0.8333, 0.4176], ["N", 0.0, 0.0, 0.4176], ["N", 0.1667, 0.3333, 0.4176], ["N", 0.3333, 0.6667, 0.4176], ["N", 0.3333, 0.1667, 0.4176], ["N", 0.5, 0.5, 0.4176], ["N", 0.6667, 0.8333, 0.4176], ["N", 0.5, 0.0, 0.4176], ["N", 0.6667, 0.3333, 0.4176], ["N", 0.8333, 0.6667, 0.4176], ["N", 0.8333, 0.1667, 0.4176], ["Ga", 0.0, 0.5, 0.376], ["Ga", 0.1667, 0.8333, 0.376], ["Ga", 0.0, 0.0, 0.376], ["Ga", 0.1667, 0.3333, 0.376], ["Ga", 0.3333, 0.6667, 0.376], ["Ga", 0.3333, 0.1667, 0.376], ["Ga", 0.5, 0.5, 0.376], ["Ga", 0.6667, 0.8333, 0.376], ["Ga", 0.5, 0.0, 0.376], ["Ga", 0.6667, 0.3333, 0.376], ["Ga", 0.8333, 0.6667, 0.376], ["Ga", 0.8333, 0.1667, 0.376], ["N", 0.1667, 0.6667, 0.3623], ["N", 0.3333, 1.0, 0.3623], ["N", 0.1667, 0.1667, 0.3623], ["N", 0.3333, 0.5, 0.3623], ["N", 0.5, 0.8333, 0.3623], ["N", 0.5, 0.3333, 0.3623], ["N", 0.6667, 0.6667, 0.3623], ["N", 0.8333, 1.0, 0.3623], ["N", 0.6667, 0.1667, 0.3623], ["N", 0.8333, 0.5, 0.3623], ["N", 0.0, 0.8333, 0.3623], ["N", 1.0, 0.3333, 0.3623], ["H", 0.3333, 1.0, 0.3406], ["H", 0.1667, 0.1667, 0.3406], ["H", 0.3333, 0.5, 0.3406], ["H", 0.5, 0.8333, 0.3406], ["H", 0.6667, 0.6667, 0.3406], ["H", 0.6667, 0.1667, 0.3406], ["H", 0.8333, 0.5, 0.3406], ["H", 0.0, 0.8333, 0.3406], ["H", 1.0, 0.3333, 0.3406], ["Ga", 0.9943, 0.497, 0.0015], ["Ga", 0.1643, 0.8286, 0.9997], ["Ga", 0.0036, 0.0003, 1.0], ["Ga", 0.1614, 0.3263, 0.0016], ["Ga", 0.3297, 0.6608, 0.9997], ["Ga", 0.3292, 0.1656, 0.0017], ["Ga", 0.5045, 0.4974, 0.0019], ["Ga", 0.6659, 0.832, 0.9982], ["Ga", 0.4976, 0.9984, 0.9977], ["Ga", 0.6635, 0.3291, 0.0002], ["Ga", 0.8298, 0.6641, 0.0015], ["Ga", 0.8325, 0.168, 0.9986], ["N", 0.1644, 0.6617, 0.0136], ["N", 0.3304, 0.9975, 0.0129], ["N", 0.164, 0.1635, 0.0159], ["N", 0.3333, 0.4952, 0.0126], ["N", 0.497, 0.8293, 0.0125], ["N", 0.4987, 0.328, 0.0145], ["N", 0.6652, 0.6684, 0.0145], ["N", 0.8339, 0.0007, 0.0117], ["N", 0.6637, 0.1615, 0.0136], ["N", 0.8285, 0.4983, 0.0148], ["N", 0.9976, 0.8308, 0.0135], ["N", 0.9983, 0.3327, 0.0143], ["Ga", 0.1665, 0.6661, 0.0552], ["Ga", 0.3336, 0.9996, 0.0547], ["Ga", 0.1663, 0.166, 0.0562], ["Ga", 0.3333, 0.4996, 0.055], ["Ga", 0.5001, 0.8333, 0.0543], ["Ga", 0.5002, 0.3322, 0.0557], ["Ga", 0.6668, 0.6678, 0.0555], ["Ga", 0.8335, 0.0005, 0.0542], ["Ga", 0.6662, 0.1655, 0.0548], ["Ga", 0.8324, 0.4996, 0.0557], ["Ga", 0.0, 0.8335, 0.0551], ["Ga", 0.9993, 0.3328, 0.0555], ["N", 0.0, 0.5, 0.0689], ["N", 0.1667, 0.8333, 0.0689], ["N", 0.0, 0.0, 0.0689], ["N", 0.1667, 0.3333, 0.0689], ["N", 0.3333, 0.6667, 0.0689], ["N", 0.3333, 0.1667, 0.0689], ["N", 0.5, 0.5, 0.0689], ["N", 0.6667, 0.8333, 0.0689], ["N", 0.5, 0.0, 0.0689], ["N", 0.6667, 0.3333, 0.0689], ["N", 0.8333, 0.6667, 0.0689], ["N", 0.8333, 0.1667, 0.0689], ["Ga", 0.0, 0.5, 0.1105], ["Ga", 0.1667, 0.8333, 0.1105], ["Ga", 0.0, 0.0, 0.1105], ["Ga", 0.1667, 0.3333, 0.1105], ["Ga", 0.3333, 0.6667, 0.1105], ["Ga", 0.3333, 0.1667, 0.1105], ["Ga", 0.5, 0.5, 0.1105], ["Ga", 0.6667, 0.8333, 0.1105], ["Ga", 0.5, 0.0, 0.1105], ["Ga", 0.6667, 0.3333, 0.1105], ["Ga", 0.8333, 0.6667, 0.1105], ["Ga", 0.8333, 0.1667, 0.1105], ["N", 0.1667, 0.6667, 0.1241], ["N", 0.3333, 1.0, 0.1241], ["N", 0.1667, 0.1667, 0.1241], ["N", 0.3333, 0.5, 0.1241], ["N", 0.5, 0.8333, 0.1241], ["N", 0.5, 0.3333, 0.1241], ["N", 0.6667, 0.6667, 0.1241], ["N", 0.8333, 1.0, 0.1241], ["N", 0.6667, 0.1667, 0.1241], ["N", 0.8333, 0.5, 0.1241], ["N", 0.0, 0.8333, 0.1241], ["N", 1.0, 0.3333, 0.1241], ["Ga", 0.1667, 0.6667, 0.1658], ["Ga", 0.3333, 1.0, 0.1658], ["Ga", 0.1667, 0.1667, 0.1658], ["Ga", 0.3333, 0.5, 0.1658], ["Ga", 0.5, 0.8333, 0.1658], ["Ga", 0.5, 0.3333, 0.1658], ["Ga", 0.6667, 0.6667, 0.1658], ["Ga", 0.8333, 1.0, 0.1658], ["Ga", 0.6667, 0.1667, 0.1658], ["Ga", 0.8333, 0.5, 0.1658], ["Ga", 0.0, 0.8333, 0.1658], ["Ga", 1.0, 0.3333, 0.1658], ["N", 0.0, 0.5, 0.1794], ["N", 0.1667, 0.8333, 0.1794], ["N", 0.0, 0.0, 0.1794], ["N", 0.1667, 0.3333, 0.1794], ["N", 0.3333, 0.6667, 0.1794], ["N", 0.3333, 0.1667, 0.1794], ["N", 0.5, 0.5, 0.1794], ["N", 0.6667, 0.8333, 0.1794], ["N", 0.5, 0.0, 0.1794], ["N", 0.6667, 0.3333, 0.1794], ["N", 0.8333, 0.6667, 0.1794], ["N", 0.8333, 0.1667, 0.1794], ["Ga", 0.0, 0.5, 0.221], ["Ga", 0.1667, 0.8333, 0.221], ["Ga", 0.0, 0.0, 0.221], ["Ga", 0.1667, 0.3333, 0.221], ["Ga", 0.3333, 0.6667, 0.221], ["Ga", 0.3333, 0.1667, 0.221], ["Ga", 0.5, 0.5, 0.221], ["Ga", 0.6667, 0.8333, 0.221], ["Ga", 0.5, 0.0, 0.221], ["Ga", 0.6667, 0.3333, 0.221], ["Ga", 0.8333, 0.6667, 0.221], ["Ga", 0.8333, 0.1667, 0.221], ["N", 0.1667, 0.6667, 0.2347], ["N", 0.3333, 1.0, 0.2347], ["N", 0.1667, 0.1667, 0.2347], ["N", 0.3333, 0.5, 0.2347], ["N", 0.5, 0.8333, 0.2347], ["N", 0.5, 0.3333, 0.2347], ["N", 0.6667, 0.6667, 0.2347], ["N", 0.8333, 1.0, 0.2347], ["N", 0.6667, 0.1667, 0.2347], ["N", 0.8333, 0.5, 0.2347], ["N", 0.0, 0.8333, 0.2347], ["N", 1.0, 0.3333, 0.2347], ["H", 0.3333, 1.0, 0.2564], ["H", 0.1667, 0.1667, 0.2564], ["H", 0.3333, 0.5, 0.2564], ["H", 0.5, 0.8333, 0.2564], ["H", 0.6667, 0.6667, 0.2564], ["H", 0.6667, 0.1667, 0.2564], ["H", 0.8333, 0.5, 0.2564], ["H", 0.0, 0.8333, 0.2564], ["H", 1.0, 0.3333, 0.2564], ["B", 0.1602, 0.172, 0.9534], ["B", 0.7596, 0.2031, 0.7377], ["O", 0.4528, 0.007, 0.8812], ["O", 0.8353, 0.6558, 0.6371], ["O", 0.8623, 0.0378, 0.9109], ["O", 0.6597, 0.5894, 0.6893], ["O", 0.693, 0.328, 0.8031], ["Dy", 0.008, 0.3297, 0.7948], ["O", 0.4841, 0.9813, 0.9594], ["O", 0.629, 0.1526, 0.7509], ["B", 0.0652, 0.8366, 0.7936], ["Dy", 0.496, 0.8304, 0.936], ["O", 0.0226, 0.6203, 0.7512], ["O", 0.328, 0.7853, 0.8624], ["O", 0.8822, 0.2894, 0.7499], ["O", 0.3607, 0.9334, 0.7102], ["O", 0.9219, 0.762, 0.7943], ["O", 0.1468, 0.5109, 0.925], ["O", 0.1778, 0.3258, 0.8239], ["Dy", 0.0276, 0.2749, 0.9173], ["O", 0.8687, 0.1799, 0.6317], ["B", 0.2799, 0.4671, 0.7121], ["O", 0.2751, 0.8269, 0.9102], ["O", 0.1357, 0.9257, 0.7708], ["O", 0.4293, 0.7855, 0.8107], ["O", 0.6268, 0.2455, 0.8905], ["Dy", 0.0458, 0.6446, 0.9301], ["O", 0.8668, 0.9405, 0.7348], ["O", 0.5693, 0.8328, 0.768], ["Dy", 0.9776, 0.1774, 0.7248], ["B", 0.7478, 0.0106, 0.8959], ["O", 0.0646, 0.9995, 0.6347], ["O", 0.1213, 0.3044, 0.6385], ["O", 0.7896, 0.1829, 0.8165], ["O", 0.1144, 0.301, 0.8748], ["O", 0.1464, 0.8055, 0.9614], ["B", 0.7485, 0.2385, 0.8928], ["O", 0.3961, 0.1596, 0.9061], ["O", 0.6314, 0.879, 0.8945], ["O", 0.1538, 0.832, 0.8139], ["Dy", 0.4196, 0.3599, 0.9264], ["O", 0.1855, 0.5637, 0.7768], ["O", 0.5175, 0.0135, 0.6385], ["O", 0.1593, 0.8383, 0.6324], ["O", 0.6807, 0.6234, 0.7622], ["Dy", 0.2092, 0.9837, 0.9308], ["O", 0.7085, 0.335, 0.6321], ["O", 0.3357, 0.4624, 0.7387], ["B", 0.6712, 0.206, 0.8127], ["O", 0.862, 0.3328, 0.9061], ["O", 0.8126, 0.4293, 0.6751], ["O", 0.3657, 0.2125, 0.6379], ["Dy", 0.5611, 0.3833, 0.6598], ["O", 0.1782, 0.1835, 0.9231], ["O", 0.302, 0.1848, 0.9629], ["Dy", 0.5316, 0.9337, 0.7299], ["O", 0.045, 0.0244, 0.9607], ["Dy", 0.7011, 0.0368, 0.663], ["B", 0.8311, 0.4135, 0.6472], ["B", 0.4912, 0.1389, 0.893], ["O", 0.5033, 0.5143, 0.6357], ["O", 0.9659, 0.4707, 0.6356], ["B", 0.2739, 0.2973, 0.8098], ["O", 0.298, 0.1962, 0.8165], ["O", 0.7368, 0.1139, 0.8805], ["O", 0.696, 0.326, 0.9615], ["B", 0.8006, 0.0624, 0.8089], ["Dy", 0.899, 0.6588, 0.6793], ["O", 0.3557, 0.5765, 0.6947], ["Dy", 0.1508, 0.5201, 0.6674], ["Dy", 0.2023, 0.6648, 0.8233], ["O", 0.0088, 0.815, 0.9138], ["O", 0.6681, 0.8291, 0.9588], ["Dy", 0.7999, 0.5267, 0.778], ["O", 0.553, 0.4825, 0.9643], ["O", 0.9694, 0.812, 0.7148], ["B", 0.824, 0.3364, 0.959], ["B", 0.6739, 0.5709, 0.9492], ["O", 0.0912, 0.4569, 0.842], ["Dy", 0.5558, 0.9288, 0.8469], ["B", 0.5715, 0.2428, 0.7516], ["B", 0.0695, 0.5741, 0.773], ["O", 0.3796, 0.8755, 0.7684], ["O", 0.7264, 0.9355, 0.8212], ["B", 0.9848, 0.2099, 0.6476], ["O", 0.6833, 0.8604, 0.6375], ["O", 0.8043, 0.6579, 0.9619], ["B", 0.2737, 0.5512, 0.9365], ["O", 0.09, 0.0623, 0.714], ["O", 0.846, 0.2234, 0.9603], ["Dy", 0.8311, 0.8301, 0.9275], ["O", 0.1916, 0.9704, 0.6718], ["O", 0.9589, 0.1501, 0.6736], ["O", 0.749, 0.1267, 0.7132], ["O", 0.1239, 0.6807, 0.6861], ["Dy", 0.3443, 0.0523, 0.7952], ["O", 0.6641, 0.5828, 0.921], ["O", 0.32, 0.649, 0.9596], ["Dy", 0.2135, 0.1815, 0.6743], ["B", 0.1301, 0.3618, 0.85], ["Dy", 0.5435, 0.6816, 0.6652], ["B", 0.262, 0.3772, 0.7623], ["Dy", 0.1656, 0.8268, 0.7318], ["O", 0.3389, 0.3864, 0.7857], ["B", 0.134, 0.9354, 0.6455], ["O", 0.8929, 0.0852, 0.788], ["O", 0.4392, 0.1915, 0.7589], ["O", 0.5443, 0.0895, 0.8193], ["Dy", 0.777, 0.8383, 0.7772], ["Dy", 0.5489, 0.4816, 0.729], ["O", 0.9831, 0.5252, 0.7973], ["B", 0.4576, 0.8269, 0.7828], ["O", 0.5446, 0.8636, 0.6867], ["O", 0.1412, 0.2845, 0.9633], ["O", 0.3233, 0.6706, 0.6398], ["O", 0.9441, 0.4718, 0.9626], ["B", 0.3388, 0.8665, 0.8848], ["O", 0.1529, 0.3667, 0.7022], ["O", 0.1248, 0.288, 0.7604], ["O", 0.4131, 0.3213, 0.6939], ["B", 0.9752, 0.9356, 0.7212], ["O", 0.6624, 0.3768, 0.7425], ["O", 0.3684, 0.524, 0.9247], ["Dy", 0.3325, 0.8689, 0.6666]]}, "structure_after_r2scan": {"lattice_angstrom": [[9.567, 5.524, 0.0], [-9.567, 5.524, 0.0], [0.0, 0.0, 46.997]], "sites_fractional": [["Ga", 0.9989, 0.4999, 0.5942], ["Ga", 0.1673, 0.8347, 0.5935], ["Ga", 0.0073, 0.9972, 0.5968], ["Ga", 0.1637, 0.3303, 0.5977], ["Ga", 0.3323, 0.6674, 0.6005], ["Ga", 0.3375, 0.1716, 0.5994], ["Ga", 0.5012, 0.5032, 0.5966], ["Ga", 0.6708, 0.8362, 0.599], ["Ga", 0.5035, 0.0029, 0.599], ["Ga", 0.6753, 0.3354, 0.5948], ["Ga", 0.8348, 0.6668, 0.5989], ["Ga", 0.8392, 0.1687, 0.5929], ["N", 0.1691, 0.6666, 0.5836], ["N", 0.3386, 0.0056, 0.5839], ["N", 0.1704, 0.1689, 0.5839], ["N", 0.3298, 0.4997, 0.585], ["N", 0.5, 0.8329, 0.5852], ["N", 0.5058, 0.3361, 0.5841], ["N", 0.6693, 0.6701, 0.5841], ["N", 0.8396, 0.999, 0.5837], ["N", 0.6694, 0.1654, 0.5828], ["N", 0.8357, 0.5037, 0.5819], ["N", 0.9985, 0.8305, 0.5822], ["N", 0.0049, 0.3362, 0.5817], ["Ga", 0.168, 0.6666, 0.5418], ["Ga", 0.3354, 0.0023, 0.5422], ["Ga", 0.1675, 0.1671, 0.5422], ["Ga", 0.3323, 0.5003, 0.5427], ["Ga", 0.4997, 0.833, 0.5431], ["Ga", 0.5002, 0.3335, 0.5422], ["Ga", 0.6677, 0.6677, 0.5425], ["Ga", 0.8339, 0.9982, 0.5419], ["Ga", 0.6658, 0.1658, 0.5414], ["Ga", 0.8335, 0.5014, 0.5411], ["Ga", 0.9986, 0.8324, 0.5413], ["Ga", 0.0016, 0.3341, 0.5408], ["N", 0.0, 0.5, 0.5281], ["N", 0.1667, 0.8333, 0.5281], ["N", 0.0, 0.0, 0.5281], ["N", 0.1667, 0.3333, 0.5281], ["N", 0.3333, 0.6667, 0.5281], ["N", 0.3333, 0.1667, 0.5281], ["N", 0.5, 0.5, 0.5281], ["N", 0.6667, 0.8333, 0.5281], ["N", 0.5, 0.0, 0.5281], ["N", 0.6667, 0.3333, 0.5281], ["N", 0.8333, 0.6667, 0.5281], ["N", 0.8333, 0.1667, 0.5281], ["Ga", 0.0, 0.5, 0.4865], ["Ga", 0.1667, 0.8333, 0.4865], ["Ga", 0.0, 0.0, 0.4865], ["Ga", 0.1667, 0.3333, 0.4865], ["Ga", 0.3333, 0.6667, 0.4865], ["Ga", 0.3333, 0.1667, 0.4865], ["Ga", 0.5, 0.5, 0.4865], ["Ga", 0.6667, 0.8333, 0.4865], ["Ga", 0.5, 0.0, 0.4865], ["Ga", 0.6667, 0.3333, 0.4865], ["Ga", 0.8333, 0.6667, 0.4865], ["Ga", 0.8333, 0.1667, 0.4865], ["N", 0.1667, 0.6667, 0.4729], ["N", 0.3333, 1.0, 0.4729], ["N", 0.1667, 0.1667, 0.4729], ["N", 0.3333, 0.5, 0.4729], ["N", 0.5, 0.8333, 0.4729], ["N", 0.5, 0.3333, 0.4729], ["N", 0.6667, 0.6667, 0.4729], ["N", 0.8333, 1.0, 0.4729], ["N", 0.6667, 0.1667, 0.4729], ["N", 0.8333, 0.5, 0.4729], ["N", 0.0, 0.8333, 0.4729], ["N", 1.0, 0.3333, 0.4729], ["Ga", 0.1667, 0.6667, 0.4312], ["Ga", 0.3333, 1.0, 0.4312], ["Ga", 0.1667, 0.1667, 0.4312], ["Ga", 0.3333, 0.5, 0.4312], ["Ga", 0.5, 0.8333, 0.4312], ["Ga", 0.5, 0.3333, 0.4312], ["Ga", 0.6667, 0.6667, 0.4312], ["Ga", 0.8333, 1.0, 0.4312], ["Ga", 0.6667, 0.1667, 0.4312], ["Ga", 0.8333, 0.5, 0.4312], ["Ga", 0.0, 0.8333, 0.4312], ["Ga", 1.0, 0.3333, 0.4312], ["N", 0.0, 0.5, 0.4176], ["N", 0.1667, 0.8333, 0.4176], ["N", 0.0, 0.0, 0.4176], ["N", 0.1667, 0.3333, 0.4176], ["N", 0.3333, 0.6667, 0.4176], ["N", 0.3333, 0.1667, 0.4176], ["N", 0.5, 0.5, 0.4176], ["N", 0.6667, 0.8333, 0.4176], ["N", 0.5, 0.0, 0.4176], ["N", 0.6667, 0.3333, 0.4176], ["N", 0.8333, 0.6667, 0.4176], ["N", 0.8333, 0.1667, 0.4176], ["Ga", 0.0, 0.5, 0.376], ["Ga", 0.1667, 0.8333, 0.376], ["Ga", 0.0, 0.0, 0.376], ["Ga", 0.1667, 0.3333, 0.376], ["Ga", 0.3333, 0.6667, 0.376], ["Ga", 0.3333, 0.1667, 0.376], ["Ga", 0.5, 0.5, 0.376], ["Ga", 0.6667, 0.8333, 0.376], ["Ga", 0.5, 0.0, 0.376], ["Ga", 0.6667, 0.3333, 0.376], ["Ga", 0.8333, 0.6667, 0.376], ["Ga", 0.8333, 0.1667, 0.376], ["N", 0.1667, 0.6667, 0.3623], ["N", 0.3333, 1.0, 0.3623], ["N", 0.1667, 0.1667, 0.3623], ["N", 0.3333, 0.5, 0.3623], ["N", 0.5, 0.8333, 0.3623], ["N", 0.5, 0.3333, 0.3623], ["N", 0.6667, 0.6667, 0.3623], ["N", 0.8333, 1.0, 0.3623], ["N", 0.6667, 0.1667, 0.3623], ["N", 0.8333, 0.5, 0.3623], ["N", 0.0, 0.8333, 0.3623], ["N", 1.0, 0.3333, 0.3623], ["H", 0.3333, 1.0, 0.3406], ["H", 0.1667, 0.1667, 0.3406], ["H", 0.3333, 0.5, 0.3406], ["H", 0.5, 0.8333, 0.3406], ["H", 0.6667, 0.6667, 0.3406], ["H", 0.6667, 0.1667, 0.3406], ["H", 0.8333, 0.5, 0.3406], ["H", 0.0, 0.8333, 0.3406], ["H", 1.0, 0.3333, 0.3406], ["Ga", 0.9937, 0.4981, 0.0011], ["Ga", 0.1634, 0.8295, 0.9996], ["Ga", 0.0034, 0.0019, 0.9997], ["Ga", 0.16, 0.3268, 0.0009], ["Ga", 0.3326, 0.6637, 0.9987], ["Ga", 0.3287, 0.1674, 0.0016], ["Ga", 0.504, 0.4998, 0.0016], ["Ga", 0.6666, 0.8359, 0.9983], ["Ga", 0.4967, 0.0013, 0.998], ["Ga", 0.6629, 0.3312, 0.0002], ["Ga", 0.8289, 0.666, 0.0009], ["Ga", 0.8317, 0.1696, 0.9987], ["N", 0.1657, 0.6626, 0.0127], ["N", 0.3291, 0.9988, 0.013], ["N", 0.1636, 0.1652, 0.0157], ["N", 0.3323, 0.4965, 0.0122], ["N", 0.497, 0.8319, 0.0123], ["N", 0.4985, 0.3306, 0.0143], ["N", 0.665, 0.6707, 0.0142], ["N", 0.8348, 0.0034, 0.0118], ["N", 0.6632, 0.1639, 0.0137], ["N", 0.8286, 0.5006, 0.0146], ["N", 0.997, 0.8321, 0.0133], ["N", 0.9982, 0.3343, 0.0141], ["Ga", 0.1668, 0.6661, 0.0548], ["Ga", 0.3333, 0.9998, 0.0547], ["Ga", 0.1661, 0.1662, 0.0561], ["Ga", 0.333, 0.4997, 0.0547], ["Ga", 0.4999, 0.8336, 0.0542], ["Ga", 0.5003, 0.3326, 0.0556], ["Ga", 0.6669, 0.6681, 0.0554], ["Ga", 0.8337, 0.0009, 0.0543], ["Ga", 0.6661, 0.1658, 0.0548], ["Ga", 0.8324, 0.5001, 0.0556], ["Ga", 0.9998, 0.8335, 0.0549], ["Ga", 0.9994, 0.333, 0.0553], ["N", 0.0, 0.5, 0.0689], ["N", 0.1667, 0.8333, 0.0689], ["N", 0.0, 0.0, 0.0689], ["N", 0.1667, 0.3333, 0.0689], ["N", 0.3333, 0.6667, 0.0689], ["N", 0.3333, 0.1667, 0.0689], ["N", 0.5, 0.5, 0.0689], ["N", 0.6667, 0.8333, 0.0689], ["N", 0.5, 0.0, 0.0689], ["N", 0.6667, 0.3333, 0.0689], ["N", 0.8333, 0.6667, 0.0689], ["N", 0.8333, 0.1667, 0.0689], ["Ga", 0.0, 0.5, 0.1105], ["Ga", 0.1667, 0.8333, 0.1105], ["Ga", 0.0, 0.0, 0.1105], ["Ga", 0.1667, 0.3333, 0.1105], ["Ga", 0.3333, 0.6667, 0.1105], ["Ga", 0.3333, 0.1667, 0.1105], ["Ga", 0.5, 0.5, 0.1105], ["Ga", 0.6667, 0.8333, 0.1105], ["Ga", 0.5, 0.0, 0.1105], ["Ga", 0.6667, 0.3333, 0.1105], ["Ga", 0.8333, 0.6667, 0.1105], ["Ga", 0.8333, 0.1667, 0.1105], ["N", 0.1667, 0.6667, 0.1241], ["N", 0.3333, 1.0, 0.1241], ["N", 0.1667, 0.1667, 0.1241], ["N", 0.3333, 0.5, 0.1241], ["N", 0.5, 0.8333, 0.1241], ["N", 0.5, 0.3333, 0.1241], ["N", 0.6667, 0.6667, 0.1241], ["N", 0.8333, 1.0, 0.1241], ["N", 0.6667, 0.1667, 0.1241], ["N", 0.8333, 0.5, 0.1241], ["N", 0.0, 0.8333, 0.1241], ["N", 1.0, 0.3333, 0.1241], ["Ga", 0.1667, 0.6667, 0.1658], ["Ga", 0.3333, 1.0, 0.1658], ["Ga", 0.1667, 0.1667, 0.1658], ["Ga", 0.3333, 0.5, 0.1658], ["Ga", 0.5, 0.8333, 0.1658], ["Ga", 0.5, 0.3333, 0.1658], ["Ga", 0.6667, 0.6667, 0.1658], ["Ga", 0.8333, 1.0, 0.1658], ["Ga", 0.6667, 0.1667, 0.1658], ["Ga", 0.8333, 0.5, 0.1658], ["Ga", 0.0, 0.8333, 0.1658], ["Ga", 1.0, 0.3333, 0.1658], ["N", 0.0, 0.5, 0.1794], ["N", 0.1667, 0.8333, 0.1794], ["N", 0.0, 0.0, 0.1794], ["N", 0.1667, 0.3333, 0.1794], ["N", 0.3333, 0.6667, 0.1794], ["N", 0.3333, 0.1667, 0.1794], ["N", 0.5, 0.5, 0.1794], ["N", 0.6667, 0.8333, 0.1794], ["N", 0.5, 0.0, 0.1794], ["N", 0.6667, 0.3333, 0.1794], ["N", 0.8333, 0.6667, 0.1794], ["N", 0.8333, 0.1667, 0.1794], ["Ga", 0.0, 0.5, 0.221], ["Ga", 0.1667, 0.8333, 0.221], ["Ga", 0.0, 0.0, 0.221], ["Ga", 0.1667, 0.3333, 0.221], ["Ga", 0.3333, 0.6667, 0.221], ["Ga", 0.3333, 0.1667, 0.221], ["Ga", 0.5, 0.5, 0.221], ["Ga", 0.6667, 0.8333, 0.221], ["Ga", 0.5, 0.0, 0.221], ["Ga", 0.6667, 0.3333, 0.221], ["Ga", 0.8333, 0.6667, 0.221], ["Ga", 0.8333, 0.1667, 0.221], ["N", 0.1667, 0.6667, 0.2347], ["N", 0.3333, 1.0, 0.2347], ["N", 0.1667, 0.1667, 0.2347], ["N", 0.3333, 0.5, 0.2347], ["N", 0.5, 0.8333, 0.2347], ["N", 0.5, 0.3333, 0.2347], ["N", 0.6667, 0.6667, 0.2347], ["N", 0.8333, 1.0, 0.2347], ["N", 0.6667, 0.1667, 0.2347], ["N", 0.8333, 0.5, 0.2347], ["N", 0.0, 0.8333, 0.2347], ["N", 1.0, 0.3333, 0.2347], ["H", 0.3333, 1.0, 0.2564], ["H", 0.1667, 0.1667, 0.2564], ["H", 0.3333, 0.5, 0.2564], ["H", 0.5, 0.8333, 0.2564], ["H", 0.6667, 0.6667, 0.2564], ["H", 0.6667, 0.1667, 0.2564], ["H", 0.8333, 0.5, 0.2564], ["H", 0.0, 0.8333, 0.2564], ["H", 1.0, 0.3333, 0.2564], ["B", 0.1569, 0.1712, 0.9529], ["B", 0.7505, 0.2151, 0.7364], ["O", 0.4703, 0.0009, 0.8868], ["O", 0.841, 0.6567, 0.6371], ["O", 0.8876, 0.0644, 0.9086], ["O", 0.6433, 0.5734, 0.688], ["O", 0.6954, 0.3415, 0.8003], ["Dy", 0.9948, 0.3465, 0.7932], ["O", 0.481, 0.9896, 0.9595], ["O", 0.6178, 0.1634, 0.7493], ["B", 0.0613, 0.8534, 0.7898], ["Dy", 0.5083, 0.8523, 0.9351], ["O", 0.0247, 0.6445, 0.7488], ["O", 0.3269, 0.8031, 0.8606], ["O", 0.8719, 0.3067, 0.7484], ["O", 0.3635, 0.9528, 0.7086], ["O", 0.9173, 0.779, 0.7901], ["O", 0.1523, 0.5373, 0.9264], ["O", 0.1385, 0.291, 0.8211], ["Dy", 0.0619, 0.3027, 0.9141], ["O", 0.8623, 0.1774, 0.632], ["B", 0.2653, 0.4641, 0.7132], ["O", 0.2612, 0.8266, 0.909], ["O", 0.1342, 0.9425, 0.7673], ["O", 0.4216, 0.8007, 0.8096], ["O", 0.6372, 0.2447, 0.8927], ["Dy", 0.0315, 0.648, 0.93], ["O", 0.8396, 0.9369, 0.7316], ["O", 0.5501, 0.827, 0.7661], ["Dy", 0.9632, 0.1779, 0.7272], ["B", 0.7681, 0.024, 0.8944], ["O", 0.0544, 0.9928, 0.6354], ["O", 0.1155, 0.2964, 0.6387], ["O", 0.7819, 0.1891, 0.8141], ["O", 0.1461, 0.3361, 0.872], ["O", 0.1437, 0.805, 0.9613], ["B", 0.7615, 0.241, 0.891], ["O", 0.4028, 0.1562, 0.9068], ["O", 0.6581, 0.8885, 0.8963], ["O", 0.1482, 0.8478, 0.8105], ["Dy", 0.4211, 0.3537, 0.9271], ["O", 0.1851, 0.5843, 0.7748], ["O", 0.5189, 0.0151, 0.6383], ["O", 0.1668, 0.8474, 0.6324], ["O", 0.6658, 0.6242, 0.7605], ["Dy", 0.206, 0.9835, 0.9306], ["O", 0.7108, 0.3455, 0.6344], ["O", 0.3234, 0.4587, 0.7395], ["B", 0.6674, 0.2188, 0.8108], ["O", 0.8805, 0.3377, 0.902], ["O", 0.8508, 0.4323, 0.6758], ["O", 0.3501, 0.2013, 0.638], ["Dy", 0.5369, 0.37, 0.6592], ["O", 0.1808, 0.1819, 0.9227], ["O", 0.3012, 0.1871, 0.963], ["Dy", 0.5267, 0.9419, 0.729], ["O", 0.0441, 0.0237, 0.9604], ["Dy", 0.6978, 0.0314, 0.6633], ["B", 0.8421, 0.4154, 0.6471], ["B", 0.5031, 0.1365, 0.8959], ["O", 0.495, 0.5097, 0.6353], ["O", 0.9711, 0.4696, 0.6333], ["B", 0.2525, 0.2856, 0.8089], ["O", 0.2905, 0.1946, 0.8158], ["O", 0.7441, 0.1161, 0.8775], ["O", 0.6914, 0.3302, 0.9612], ["B", 0.7874, 0.0687, 0.8039], ["Dy", 0.8792, 0.6462, 0.6799], ["O", 0.3445, 0.5718, 0.6957], ["Dy", 0.1308, 0.5205, 0.6698], ["Dy", 0.1961, 0.6817, 0.8215], ["O", 0.0046, 0.8226, 0.9137], ["O", 0.6733, 0.8453, 0.959], ["Dy", 0.8001, 0.542, 0.7746], ["O", 0.5513, 0.4913, 0.9637], ["O", 0.9426, 0.8085, 0.7123], ["B", 0.8183, 0.3367, 0.9593], ["B", 0.672, 0.5837, 0.9486], ["O", 0.0971, 0.4637, 0.8362], ["Dy", 0.5559, 0.9457, 0.845], ["B", 0.5707, 0.261, 0.7496], ["B", 0.0714, 0.5982, 0.7706], ["O", 0.378, 0.8934, 0.7672], ["O", 0.7184, 0.9436, 0.8173], ["B", 0.9785, 0.2071, 0.6479], ["O", 0.6747, 0.8532, 0.6382], ["O", 0.8037, 0.666, 0.9612], ["B", 0.2752, 0.5566, 0.9365], ["O", 0.0729, 0.0569, 0.715], ["O", 0.8366, 0.2228, 0.9608], ["Dy", 0.8315, 0.8473, 0.9265], ["O", 0.1747, 0.9618, 0.6736], ["O", 0.953, 0.1474, 0.6741], ["O", 0.7414, 0.1331, 0.713], ["O", 0.1237, 0.6933, 0.6867], ["Dy", 0.3414, 0.0623, 0.7917], ["O", 0.6599, 0.5983, 0.9206], ["O", 0.3482, 0.6583, 0.9581], ["Dy", 0.1916, 0.172, 0.6743], ["B", 0.1309, 0.3665, 0.8457], ["Dy", 0.5257, 0.6738, 0.6653], ["B", 0.2496, 0.3802, 0.7634], ["Dy", 0.156, 0.8516, 0.726], ["O", 0.3227, 0.387, 0.7871], ["B", 0.1262, 0.931, 0.6463], ["O", 0.8661, 0.0899, 0.7806], ["O", 0.4412, 0.2256, 0.7571], ["O", 0.5398, 0.1061, 0.8188], ["Dy", 0.7575, 0.8385, 0.7748], ["Dy", 0.5305, 0.4737, 0.7283], ["O", 0.9847, 0.5504, 0.7953], ["B", 0.4469, 0.8347, 0.7812], ["O", 0.5324, 0.8607, 0.6865], ["O", 0.1333, 0.2803, 0.9628], ["O", 0.3156, 0.6651, 0.6408], ["O", 0.9391, 0.472, 0.9623], ["B", 0.3382, 0.8695, 0.8854], ["O", 0.1347, 0.3682, 0.7041], ["O", 0.1115, 0.2948, 0.7616], ["O", 0.3914, 0.3147, 0.6934], ["B", 0.9497, 0.9315, 0.7192], ["O", 0.6673, 0.3909, 0.7391], ["O", 0.3305, 0.4841, 0.9245], ["Dy", 0.3323, 0.8709, 0.6661]]}, "definitions": "The barrier for holes is the channel's valence edge less the insulator's, and that for electrons is the insulator's conduction edge less the channel's. By our own rule, the glass's valence edge passes over one filled level for every 20 anions, which in oxides usually puts it 0.2 to 0.7 eV under the highest, and with nitrogen can put it further. Its conduction edge passes over up to as many empty levels that are spread over fewer than ten atoms.", "run_times": ["r²SCAN and HSE06 on the channel's crystal in our DFT code (4 atoms): 11 s on 16 vCPUs (Intel Xeon).", "melt, quench and vibrations of the glass with PET-MAD, 6 runs (110 atoms): 1,950 to 2,442 s each on 4 vCPUs (AMD EPYC).", "r²SCAN relaxation of the glass in our DFT code, 6 runs (110 atoms): 220 to 548 s each on 16 vCPUs (Intel Xeon).", "levels of the glass in our DFT code, once with HSE06 and twice with dielectric-dependent PBE0, 6 runs (110 atoms): 208 to 405 s each on 16 vCPUs (AMD EPYC, Intel Xeon).", "melt and quench of the insulator on the channel with PET-MAD, 10 runs (292 atoms): 852 to 3,991 s each on 16 vCPUs (AMD EPYC, Intel Xeon).", "r²SCAN relaxation of the stack in our DFT code, 10 runs (382 atoms): 375 to 1,907 s each on 16 vCPUs (AMD EPYC, Intel Xeon)."]}